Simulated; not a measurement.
{"formula": "ScHf2Zr3", "space_group": "P-62m", "property": "relaxed structure and formation energy", "method": {"name": "r²SCAN", "program": "dft", "known_error": "On alloys and other crystals with few anions or none in our tests, it missed measured formation enthalpies by 0.05 eV per atom and volumes by 1.5% on average. Its competing phases and elements may have used any of our builds. Put on one zero, their energies agreed within 0.13 meV per atom in nine of ten, but about one magnetic run in fifty ended in another state."}, "notes": ["A learned potential took the relaxation's first steps, and DFT finished it. No distortion of lower symmetry was looked for, except any that an order of spins or orbitals brings, so the crystal may be unstable against one.", "The values with spin–orbit coupling rest on a further run, with no atom moved. All the others leave it out.", "The hull is built from a list of measured and predicted phases of these elements, in the same method. Most of those were relaxed by a learned potential and then loosely by DFT, which in a few left the potential's cell as it was.", "In our tests the cohesive energies of 22 transition metals missed by 0.4 eV per atom on average, and a compound carries its elements' errors in proportion.", "The states at the Fermi level are averaged over about 0.1 eV.", "The formation energy is relative to hcp Sc (ferromagnetic in r²SCAN, unlike the real metal; the moments lower that metal by about 40 meV per Sc atom), hcp Hf and ω-Zr (lower in r²SCAN than its usual form).", "Our list of phases has no other structure of this formula, so none was compared."], "structure": {"cell": {"a": 5.615, "c": 5.089}, "sites": [["Sc", "1a", 0, 0, 0], ["Hf", "2c", "1/3", "2/3", 0], ["Zr", "3g", 0.3397, 0, 0.5]], "relaxed_in": "r²SCAN", "before_relaxation": {"source": "a calculated one from the Open Quantum Materials Database", "space_group": "P-62m", "cell": {"a": 5.581, "c": 5.105}, "sites": [["Sc", "1a", 0, 0, 0], ["Hf", "2c", "1/3", "2/3", 0], ["Zr", "3g", 0.337, 0, 0.5]]}}, "values": {"formation_energy_eV_per_atom": -0.001, "energy_above_hull_meV_per_atom": 22, "cohesive_energy_eV_per_atom": 5.64, "band_gap_eV": 0.0, "states_at_fermi_level_per_eV_per_atom": 0.68, "unenhanced_sommerfeld_coefficient_mJ_per_K2_per_mol_of_atoms": 1.61, "density_g_per_cm3": 8.07, "volume_Å3_per_atom": 23.16, "magnetic_order": "none", "formation_energy_with_spin_orbit_eV_per_atom": -0.004, "band_gap_with_spin_orbit_eV": 0.0, "states_at_fermi_level_with_spin_orbit_per_eV_per_atom": 0.65, "dimensions_of_bonding": 3, "is_polar": false, "nearest_neighbours_Å": {"Hf–Zr": 3.15, "Sc–Zr": 3.18}, "neighbours": {"Sc": "6 Zr at 3.18 Å and 6 Hf at 3.24 Å [anticuboctahedron]", "Hf": "6 Zr at 3.15 Å, 3 Hf at 3.24 Å and 3 Sc at 3.24 Å [anticuboctahedron]", "Zr": "4 Hf at 3.15 Å, 2 Sc at 3.18 Å and 6 Zr (4 at 3.21 and 2 at 3.30 Å) [anticuboctahedron]"}, "lowest_mixture_of_other_formulas": [{"formula": "HfZr2", "space_group": "P6/mmm", "share_of_atoms": 0.75, "formation_energy_eV_per_atom": -0.03, "structure_is_from": "OQMD"}, {"formula": "Sc", "share_of_atoms": 0.15}, {"formula": "ScHf5", "space_group": "P-62m", "share_of_atoms": 0.1, "formation_energy_eV_per_atom": -0.006, "structure_is_from": "the Materials Project"}], "energy_above_that_mixture_meV_per_atom": 22}, "notes_on_the_results": {"notes": ["No lower state came from starting with parallel or opposed spins."]}, "run_times": {"relaxation_and_ground_state": ["The learned potential PET-MAD, first guess at the structure, which DFT may not use (6 atoms): 12 s on 4 vCPUs (AMD EPYC).", "r²SCAN single point, 17 runs: from 9 s (6 atoms, 7×7×7 k-mesh, light settings) to 45 s (6 atoms, 7×7×7 k-mesh, spin-polarised, light settings) on 4 vCPUs (AMD EPYC), summing to 5.8 min.", "r²SCAN single point, 3 runs (12 atoms, spin-polarised, light settings): from 18 s (168 k-points) to 23 s (192 k-points) on 16 vCPUs (AMD EPYC), summing to 61 s.", "r²SCAN relaxation (6 atoms, 392 k-points, 4 steps): 18 s on 4 vCPUs (AMD EPYC).", "r²SCAN single point with band energies (6 atoms, 392 k-points, bands at 147 k-points): 26 s on 4 vCPUs (AMD EPYC).", "r²SCAN single point with density of states (6 atoms, 150 k-points, 1,200-point k-mesh for the density of states): 16 s on 4 vCPUs (AMD EPYC).", "r²SCAN+SOC single point with density of states (6 atoms, 150 k-points, 1,200-point k-mesh for the density of states): 19 s on 16 vCPUs (AMD EPYC).", "Together these used 49 vCPU-minutes."]}}